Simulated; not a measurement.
{"formula": "Li2SrThSe4", "space_group": "P2/m", "property": "band gap", "method": {"name": "HSE06, without phonons or spin–orbit coupling, but for the values that name the coupling", "program": "dft", "known_error": "In our tests on 150 semiconductors to which it gave 1 to 4 eV, HSE06 missed the measured gap by 0.3 eV on average, and was up to about 1 eV too narrow in ionic ones."}, "notes": ["The change that spin–orbit coupling makes to the gap is from HSE06 made self-consistent with it.", "In our tests on 16 gaps under 4 eV, HSE06 with the coupling was 0.2 eV narrower than measured on average, and it can be 1 eV narrower in an ionic crystal.", "Coordinates of k are in the reciprocal axes of the conventional cell."], "structure": {"cell": {"a": 6.883, "b": 4.263, "c": 7.371, "beta": 110.11}, "sites": [["Li", "1a", 0, 0, 0], ["Li", "1f", 0, 0.5, 0.5], ["Sr", "1e", 0.5, 0.5, 0], ["Th", "1g", 0.5, 0, 0.5], ["Se", "2m", 0.2394, 0, 0.7316], ["Se", "2n", 0.2396, 0.5, 0.2612]], "relaxed_in": "r²SCAN+rVV10", "starting_structure": "a calculated one from the Alexandria database"}, "values": {"band_gap_eV": 2.35, "gap_type": "direct", "valence_top_at": "Γ", "conduction_bottom_at": "Γ", "least_direct_gap_eV": 2.35, "band_gap_with_spin_orbit_eV": 2.3, "least_direct_gap_with_spin_orbit_eV": 2.3}, "ground_state": {"method": "r²SCAN+rVV10", "program": "dft", "energy_above_hull_meV_per_atom": 62, "band_gap_eV": 2.01, "band_gap_with_spin_orbit_eV": 1.97, "magnetic_order": "none"}, "notes_on_the_results": {"notes": ["The valence bands are as high at a point near k = (0, 0.1, 0), to within 0.01 eV."]}, "run_times": {"this_property": ["HSE06 single point with band energies, 2 runs (8 atoms): 11 s (16 k-points, bands at 1 k-point) and 18 s (48 k-points, bands at 6 k-points) on 16 vCPUs (Intel Xeon).", "HSE06+SOC single point with band energies (8 atoms, 16 k-points, bands at 1 k-point): 30 s on 16 vCPUs (AMD EPYC).", "Together these used 16 vCPU-minutes."]}}